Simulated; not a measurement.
{"formula": "BaSn2P2", "space_group": "R-3m", "property": "Mössbauer parameters", "of": {"nucleus": "119Sn"}, "method": {"name": "r²SCAN+rVV10", "program": "dft", "known_error": "In our tests its isomer shifts missed 27 measured ones by 0.12 mm/s on average, and its splittings were typically a quarter off, and too large for tin(II)."}, "notes": ["The parameters are for atoms at rest. Velocities are for the γ ray of 23.87 keV. The splitting has the sign of eQVzz, for the excited level's tabulated quadrupole moment Q of −132 mb (Stone, IAEA, INDC(NDS)-0833, 2021).", "The isomer shift is against CaSnO₃ or SnO₂, from the density at the nucleus by a straight line that is fitted to the measured shifts of 27 sites. How well it ranks similar crystals hasn't been tested.", "Spin–orbit coupling is left out, which can move the gradients at and beside Sn. In our tests it moved some heavy elements' by next to nothing, and Bi's in Bi₂Se₃ by over half."], "caution": "The crystal's structure or ground state is in some doubt; see the notes after the results.", "structure": {"cell": {"a": 4.172, "c": 27.227}, "sites": [["Ba", "3a", 0, 0, 0], ["Sn", "6c", 0, 0, 0.209], ["P", "6c", 0, 0, 0.4107]], "relaxed_in": "r²SCAN+rVV10", "starting_structure": "a calculated one from the Alexandria database"}, "values": {"sites": {"Sn": {"isomer_shift_mm_per_s": 2.76, "quadrupole_splitting_mm_per_s": 0.64, "Vzz_1e21_V_per_m2": -7.71, "asymmetry": 0, "Vzz_axis": "along c"}}}, "ground_state": {"method": "r²SCAN+rVV10", "program": "dft", "energy_above_hull_meV_per_atom": 6, "magnetic_order": "none"}, "notes_on_the_results": {"notes": ["By Löwdin's projections, Sn's valence shell holds 1.61 s and 2.13 p electrons, of which the p orbital along the axis of Vzz holds 0.80 electrons, and the two across it 0.67 each on average. These counts move charge from anions to cations, so they compare only between sites with like neighbours, and to about 0.03 electron. In our tests an imbalance of under 0.2 electron followed the gradient poorly. In a few test crystals an s electron was worth about +3.6 mm/s of shift, and a p electron −0.4.", "The remaining notes are on the crystal's structure and ground state.", "An estimate puts this formula's other structure higher. It rests on a stored DFT result in the DFT code's r²SCAN, shifted by a fit to the scale of the DFT code's r²SCAN+rVV10. Only the shift depends on a structure that a learned potential relaxed.", "The ground state's bands, in r²SCAN+rVV10, touch or overlap only slightly, and that functional can close a real gap."]}, "run_times": {"this_property": ["r²SCAN+rVV10 single point with electric field gradients (5 atoms, 3,267 k-points): 9 s on 16 vCPUs (AMD EPYC).", "r²SCAN+rVV10 single point with electric field gradients (5 atoms, 1,350 k-points): 17 s on 4 vCPUs (AMD EPYC).", "r²SCAN+rVV10 single point (5 atoms, 722 k-points): 15 s on 4 vCPUs (AMD EPYC).", "Together these used 4.5 vCPU-minutes."]}}